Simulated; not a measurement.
{"step": "Al(N(CH3)2)(CH3)* → Al(CH3)* + N(CH3)2*", "face": "Al₃Ti(110)", "about": "Part of a network of reactions for the thermal atomic layer deposition of Al3Ti on itself. The slab was cut from the crystal at rev-vdW-DF2's lattice (a = 3.833, c = 8.610 Å), and is 8.1 Å thick, with its lowest 57% of atoms held and Al outermost. In rev-vdW-DF2 it had the lowest surface energy of 23 endings of 9 low-index faces that aren't polar, each in its smallest cell, at chemical potentials midway between those of the film's equilibria with its two neighbouring solids. In rev-vdW-DF2's tests of this slab with Cl, CO and an adatom, a finer k-mesh than the energies' moved an energy of adsorption by up to 0.03 eV (1.9%), a wider cell (where the site was the same) by 0.007 eV (0.5%), and more held layers by 0.07 eV (4.5%), where the percentages are of those energies' mean size.", "method": "Plane-wave PAW DFT in our DFT code. rev-vdW-DF2 made the structures and vibrations, from starts that learned potentials proposed, and r²SCAN+rVV10, optB88-vdW and RPBE are single points on those structures. optB88-vdW is close kin to rev-vdW-DF2, so their agreement shows little, and RPBE has no dispersion, so it binds large fragments too weakly. A star marks what is adsorbed. Each fragment is alone in its cell on a clean face, where a film that grows is crowded and rough. Energies are electronic, with no zero-point energy unless they say so. The slab is Al66Ti18, with its lowest 48 atoms held, in a cell of 1.40 nm² by 25 Å, with a dipole correction. Its k-mesh is 2×2 shifted for structures and 3×3 shifted for energies, which are extrapolated from a Gaussian smearing of 0.2 eV. Each energy had a search for lower electronic states. rev-vdW-DF2's also tested for a magnet, and the other methods have spin only where it found one. Wavenumbers are with the slab held still, so by the reduced mass the stretch of a bond to one of its atoms is too low, by up to about half where that atom is much the lighter. Reactants and products are each at their lowest found, and apart, from runs that aren't among those timed here. Atoms count as bonded within 1.22 times the sum of their covalent radii plus 0.1 Å, and hollows of different stacking aren't told apart.", "search": "The learned potential PET-MAD began 18 scans and 40 guesses with the bonds half made, and refined the lowest, which it also tried at 24 other places. Another learned potential climbed from 32 copies of the lowest tops. DFT tried 2 of the lowest paths, and a lower one may exist. Moves between sites and conformers are taken to be faster than the step. One calculator jumped between all these structures, which is the likely cause of any warning on its trajectory's energy.", "known_errors": ["Against 15 barriers of small molecules on Ru, Rh, Ir and NiAl, derived from measurements (three are those of functionals that match molecular beams, one of them RPBE), the mean absolute error was 0.41 eV (46% of the mean size) in rev-vdW-DF2, 0.50 (55%) in r²SCAN+rVV10, 0.35 (39%) in optB88-vdW and 0.16 (18%) in RPBE. On average rev-vdW-DF2 put the 7 from the gas 0.56 eV (77%) too low, the 5 splittings on the surface 0.29 eV (31%) too low and the 3 recombinations 0.28 eV (22%) too high. In rev-vdW-DF2, 29 differences between them of over 0.2 eV (0.87 on average) were 58% off, and 86% had the right sign. So rev-vdW-DF2 missed our pass mark (0.2 eV and 25%, with differences under 50% off and 85% right in sign). RPBE met it. Trends between faces are barely tested. No measured case had a halogen, a precursor or a large ligand, or was on Mo or a silicide.", "In all 26 whole reactions that were checked against tabulated enthalpies (of metal halides, carbonyls and RuO₄), all four methods put the way from the gaseous precursor to the film too far uphill, by a mean 1.6 to 1.9 eV a molecule (47% to 57% of the mean size). Their spread doesn't show this error, and how it's shared among the steps is unknown.", "A random 162 steps were searched again on PET-MAD alone, about three times as hard and from another seed. In rev-vdW-DF2 its top was over 0.1 eV lower (about 14% of a typical barrier) in 24, and that much higher in 11. Only 10 of the lower ones were converged saddles that lead to the products, and those were at most 0.5 eV lower.", "As a test of the program alone, VASP made r²SCAN+rVV10 single points on the same structures for 1099 steps of smaller fragments without spin. Its barriers differed from our DFT code's by a mean 0.004 eV (0.6% of their mean size), and by at most 0.03."], "outcome": "The top is a saddle that was converged on DFT's forces, with a negative curvature along its mode. DFT relaxations from its two sides gave the structures before and after it. Those could stop at 0.05 eV/Å, so either may be a shelf and no true minimum.", "top_above_the_reactants_eV": {"rev-vdW-DF2": 0.78, "r²SCAN+rVV10": 0.85, "optB88-vdW": 0.79, "RPBE": 0.71, "range": "0.14 eV, 18% of their mean size (0.07 eV without RPBE)"}, "reaction_energy_eV": {"rev-vdW-DF2": 0.24, "r²SCAN+rVV10": 0.25, "optB88-vdW": 0.27, "RPBE": 0.17, "range": "0.10 eV, 43% of their mean size (0.03 eV without RPBE)", "signs": "agree"}, "rates": {"about": "By transition-state theory, at kT/h over the highest in free energy of the top and the two sides, with no tunnelling, diffusion or count of equivalent paths. Where two fragments meet, a constant is per site, and is to be multiplied by both coverages. The adsorbate's atoms vibrate harmonically on a rigid slab, with imaginary modes and those under 50 cm⁻¹ raised to that, which understates the entropy of what is loosely bound.", "°C": [200, 300, 400], "forward": {"rev-vdW-DF2_zero_point_change_to_the_top_eV": -0.04, "rev-vdW-DF2_prefactor_over_the_top_at_300_°C_per_s": "1.2e+13", "log10_rate_constant_per_s": {"rev-vdW-DF2": [5.1, 6.5, 7.5], "r²SCAN+rVV10": [4.4, 6.0, 7.0], "optB88-vdW": [5.0, 6.5, 7.5], "RPBE": [5.8, 7.1, 8.1], "range": [1.4, 1.1, 1.1], "range_without_RPBE": [0.7, 0.5, 0.5]}}, "backward": {"rev-vdW-DF2_zero_point_change_to_the_top_eV": -0.03, "rev-vdW-DF2_prefactor_over_the_top_at_300_°C_per_s": "3.5e+12", "log10_rate_constant_per_s": {"rev-vdW-DF2": [7.1, 8.0, 8.7], "r²SCAN+rVV10": [6.5, 7.6, 8.3], "optB88-vdW": [7.3, 8.2, 8.9], "RPBE": [7.0, 8.0, 8.7], "range": [0.8, 0.6, 0.6], "range_without_RPBE": [0.8, 0.6, 0.6]}}}, "in_rev-vdW-DF2": {"apart": {"Al(N(CH3)2)(CH3)*": "Al to 4 Al and 1 Ti; N to 1 Al", "Al(CH3)*": "Al to 4 Al and 1 Ti", "N(CH3)2*": "N to 2 Al"}, "along_the_path": {"before": {"eV_against_the_top_on_the_structures_mesh": -0.78, "parting_Al1–N10_Å": 2.0, "bonded": "Al to 4 Al and 1 Ti; N to 1 Al"}, "top": {"eV_against_the_top_on_the_structures_mesh": 0.0, "parting_Al1–N10_Å": 3.08, "bonded": "Al to 4 Al and 1 Ti; N to 1 Al"}, "after": {"eV_against_the_top_on_the_structures_mesh": -0.55, "parting_Al1–N10_Å": 3.86, "bonded": "Al to 4 Al and 1 Ti; N to 2 Al"}}, "at_the_top": {"bonds_to_the_slab_Å": {"Al1–Ti(s)": [2.58], "Al1–Al(s)": [2.77, 2.82, 2.93, 3.08], "N10–Al(s)": [1.87]}, "own_bonds_Å": {"Al1–C2": 1.97, "C6–N10": 1.46, "N10–C11": 1.46}, "bader_charge_e": -0.8, "bader_charges_e": {"Al1": 0.68, "C2": -0.72, "C6": 0.33, "N10": -1.38, "C11": 0.33}, "work_function_eV": {"clean": 4.3, "with_it": 4.05}, "d_band_centre_of_the_bonded_atoms_when_clean_eV": 1.23, "largest_move_of_a_slab_atom_Å": 0.18, "wavenumbers_cm-1": "116i 59 71 86 109 121 130 143 175 211 215 230 259 268 483 612 629 636 931 1040 1066 1109 1136 1163 1223 1386 1393 1395 1406 1411 1421 1440 1460 2855 2857 2886 2896 2933 2958 2975 3007 3016", "structure_Å": "Al1 0.00 0.00 1.28; C2 -0.50 0.06 3.18; H3 -0.26 -0.89 3.69; H4 0.00 0.88 3.72; H5 -1.59 0.23 3.27; C6 2.14 -3.14 2.82; H7 3.11 -3.45 3.25; H8 1.46 -2.95 3.68; H9 1.73 -3.99 2.25; N10 2.27 -1.97 1.97; C11 2.86 -0.86 2.70; H12 3.88 -1.11 3.07; H13 2.26 -0.57 3.58; H14 2.96 0.03 2.05; Ti(s) 0.36 0.04 -1.28; Al(s) -1.05 -2.19 -0.05; Al(s) 1.74 2.19 -0.01; Al(s) 1.76 -2.07 0.17; Al(s) -1.04 2.27 -0.04"}}, "run_times": ["a search for a fragment's poses with the learned potential PET-MAD (98 atoms): 1,024 s on 16 vCPUs (Intel Xeon).", "a search for a step's saddles with the learned potential PET-MAD (98 atoms): 618 s on 16 vCPUs (AMD EPYC).", "rev-vdW-DF2 search for a saddle and its ends in our DFT code, with the learned potential PET-MAD choosing the steps (98 atoms): 544 s on 16 vCPUs (AMD EPYC).", "rev-vdW-DF2 relaxation of a slab in our DFT code (84 atoms): 22 s on 16 vCPUs (AMD EPYC).", "rev-vdW-DF2 single point on a slab in our DFT code, with a search for lower electronic states, 3 runs (84 to 98 atoms): 16 to 228 s each on 16 vCPUs (AMD EPYC).", "r²SCAN+rVV10 single point on a slab in our DFT code, with a search for lower electronic states, 2 runs (84 to 98 atoms): 87 to 120 s each on 16 vCPUs (AMD EPYC).", "optB88-vdW single point on a slab in our DFT code, with a search for lower electronic states, 2 runs (84 to 98 atoms): 23 to 191 s each on 16 vCPUs (AMD EPYC).", "RPBE single point on a slab in our DFT code, with a search for lower electronic states, 2 runs (84 to 98 atoms): 21 to 31 s each on 16 vCPUs (AMD EPYC).", "searches for saddles and their ends with a learned potential, and not DFT (98 atoms): 62 s on one shared H100.", "rev-vdW-DF2 force constants of an adsorbate by finite differences in our DFT code, 3 runs (98 atoms): 374 to 850 s each on 16 vCPUs (AMD EPYC, Intel Xeon)."]}